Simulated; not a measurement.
{"material": "amorphous AlGaO₃ on InGaAs₂", "family": "amorphous insulators on silicon, germanium and other cubic channels", "design": {"channel": "InGaAs2", "host": "Ga", "guest": "Al", "share": 0.5, "nitrogen": 0}, "what": "band alignment of amorphous AlGaO₃ and InGaAs₂(001), as the mean of 10 stacks", "method": "A stack is periodic, with two abrupt interfaces on InGaAs₂(001), and has no native oxide, interlayer, hydrogen or fixed charge. Both of the channel's faces end in Ga and In. The insulator has just enough extra anions to take the electrons of the faces' cut bonds. The channel is an unstrained, ordered cell of eight atoms, and not a random alloy. The insulator was melted and quenched between the faces by the learned potential PET-MAD, with every mass set to 25 u, under restraints that keep the channel whole, its back bonds free of anions, the anions apart and the film unpolarised. Then r²SCAN relaxed it for up to about eight steps at one k-point, with the channel's inner planes held, and lined up the two sides by the potentials at their atoms. The insulator's edges are medians over 6 cells of the glass alone, which PET-MAD quenched and r²SCAN relaxed. They are from PBE0 with 1/ε∞ of exact exchange, in one snapshot of PET-MAD's zero-point and 300 K vibrations. The channel's edges are HSE06's at r²SCAN's lattice, with the valence edge raised as spin–orbit coupling raises r²SCAN's. The code is our DFT code, but for the channel's lattice and spin–orbit shift and the glass's ε∞, which are VASP's. The optical permittivity is from r²SCAN in VASP.", "check_against_measurements": {"summary": "This method failed its check, against internal photoemission from one group on 12 channels and photoemission from seven groups on silicon. Between channels, a change in the insulator's conduction edge over the channel's valence edge was 0.68 eV off (root mean square), where 0.5 was allowed and predicting no change gives 0.70. A change of insulator was 0.69 eV off for electrons, against 0.64, and 0.87 for holes, against 0.92. Without silica, both were about twice as far off as predicting no change. Against internal photoemission, the conduction edges of insulators other than silica lay 0.5 eV too low on silicon, on average, and 0.5 eV too high on germanium. Barriers for holes were 0.7 eV too high on average, and Al₂O₃'s and HfO₂'s on silicon 0.9 to 2.3 eV too high. Nine of the alloy channels weren't compared, SiGe among them. The channel's gap, which the barrier for electrons subtracts, is unchecked, as are the density, the permittivity and the bonds.", "properties": {}}, "caveats": ["The potential feels no long-range field, and it sets where the ions near the interface end up, and so the interface's dipole. Melting eight pairs again in r²SCAN moved their mean barriers by up to 0.7 eV, and the standard errors leave that out.", "A stack has a gap if r²SCAN gives it over 0.3 eV at its one k-point. The others are averaged in, and the mean is unsound if they are the majority.", "By our own rule, a cell is partly crystallised if its cations' strongest Bragg peak is over half a perfect crystal's. Glassy ones have 0.15 to 0.4 of it, and some lie between.", "The hybrid's gaps of these glasses can miss those of real films by about 2 eV either way. Silica's is 9.9 eV against a measured 8.9 (Afanas'ev and Stesmans, 2000)."], "against_photoemission": "This very pair wasn't compared. In the check's Al₂O₃ on InGaAs₂, the insulator's conduction edge over the channel's valence edge is 0.27 eV below one group's measured value, and the barrier for holes is 1.33 eV above what follows from that group's gap of the insulator. This design may miss by another amount.", "percent_of_stacks_with_a_gap": 100.0, "channel_gap_ev": 0.52, "values": {"electron_barrier_ev": 1.327, "hole_barrier_ev": 3.98, "insulator_gap_ev": 5.827, "density_g_cm3": 3.887, "optical_permittivity": 2.937}, "standard_errors_of_sampling": {"electron_barrier_ev": 0.161, "hole_barrier_ev": 0.165, "insulator_gap_ev": 0.113, "density_g_cm3": 0.084, "optical_permittivity": 0.05}, "standard_deviation_between_stacks_ev": 0.466, "with_the_glass_edges_from": {"r2scan": {"electron_barrier_ev": 0.448, "hole_barrier_ev": 2.268}, "hse06": {"electron_barrier_ev": 0.769, "hole_barrier_ev": 3.08}, "dielectric_dependent_pbe0_at_rest": {"electron_barrier_ev": 1.458, "hole_barrier_ev": 4.079}}, "partly_crystallised_but_counted_with_the_rest": {"stacks": "0 of 10", "cells_of_the_glass": "0 of 6"}, "definitions": "The barrier for holes is the channel's valence edge less the insulator's, and that for electrons is the insulator's conduction edge less the channel's. By our own rule, the glass's valence edge passes over one filled level for every 20 anions, which in oxides usually puts it 0.2 to 0.7 eV under the highest, and with nitrogen can put it further. Its conduction edge passes over up to as many empty levels that are spread over fewer than ten atoms.", "run_times": ["r²SCAN and HSE06 on the channel's crystal in our DFT code (8 atoms): 279 s on 16 vCPUs (AMD EPYC).", "melt, quench and vibrations of the glass with PET-MAD, 6 runs (125 atoms): 2,563 to 3,198 s each on 4 vCPUs (AMD EPYC).", "r²SCAN relaxation of the glass in our DFT code, 6 runs (125 atoms): 83 to 258 s each on 16 vCPUs (AMD EPYC).", "levels of the glass in our DFT code, once with HSE06 and twice with dielectric-dependent PBE0, 6 runs (125 atoms): 264 to 330 s each on 16 vCPUs (AMD EPYC).", "melt and quench of the insulator on the channel with PET-MAD, 10 runs (270 atoms): 1,640 to 2,288 s each on 16 vCPUs (AMD EPYC).", "r²SCAN relaxation of the stack in our DFT code, 10 runs (270 atoms): 268 to 981 s each on 16 vCPUs (AMD EPYC, Intel Xeon)."]}